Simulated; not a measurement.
{"formula": "Tl2ReI2Br4", "space_group": "C2/m", "property": "magnetocrystalline anisotropy and orbital moments", "method": {"name": "r²SCAN with spin–orbit coupling, in the projected form, by second variation", "program": "dft", "known_error": "On insulators with first-row d³ or high-spin d⁵ ions in our tests, it missed the measured anisotropy by up to 0.35 meV per magnetic atom. On eight of those in the DFT code, second variation missed by up to 0.13 meV, which was half of that crystal's measured value, and gave the wrong sign for one with a tiny anisotropy. r²SCAN has no unique form for spins that can tilt. On 60 random magnets with small cells, in the DFT code but with older PAW data and coarser k-meshes, the spin–orbit part in its multicollinear form, which we trust less, differed from the projected form's by a median of 21%, and had the other sign for 6. In the projected form, second variation came within 10% of self-consistent runs for 56 of the 58 of those that had both."}, "notes": ["With so heavy an element, second variation can be a third off a self-consistent result.", "With 4d and 5d ions we have set three insulators against measurements, whose sizes are uncertain by a factor of two or three. For SrRu₂O₆ and NaOsO₃ r²SCAN gave the measured easy axis, but a smaller size, by up to about five times, or fifteen with canting left out. For (NH₄)₂ReF₆, with rubidium standing in for its ammonium, it gave about twice the size that a powder's susceptibility suggests, and the other sign.", "The anisotropy is for 0 K, and includes the dipolar energy. We haven't tested the orbital moments against measurements.", "An element's sites are numbered as they come in the structure.", "The remaining notes are on the crystal's structure and ground state.", "The crystal's structure is within 0.1 Å of space group I4/m.", "Without a U, the gap in r²SCAN+rVV10 of a compound with moments on an open d shell can be several times too narrow.", "With spin–orbit coupling a gap in r²SCAN+rVV10 is usually too narrow, so it needn't be nearer the real one than the gap without.", "The magnetic orders were compared without spin–orbit coupling, which is strong on Re, and can change which is lowest.", "r²SCAN+rVV10 can choose the wrong magnetic order, or give one to a crystal that really has none."], "caution": "Some of these results are doubtful; see the notes after them.", "structure": {"cell": {"a": 10.194, "b": 11.176, "c": 7.198, "beta": 135.12}, "sites": [["Tl", "4h", 0, 0.2496, 0.5], ["Re", "2a", 0, 0, 0], ["I", "4g", 0, 0.2443, 0], ["Br", "4i", 0.1901, 0, 0.4834], ["Br", "4i", 0.2927, 0, 0.1037]], "relaxed_in": "r²SCAN+rVV10", "starting_structure": "a calculated one from the Alexandria database"}, "values": {"anisotropy_constant_MJ_per_m3": 0.18, "anisotropy_energy_meV_per_magnetic_atom": 0.33, "easy_axis": "[0.36 0.01 1]", "hard_axis": "[0.11 1 0.02]", "direction_is_clear_of_the_known_error": false, "orbital_moments_μB": {"spins along [0.36 0.01 1]": {"Re": -0.007, "Br1": -0.001, "Br2": 0.016}, "spins along [1 −0.07 0.45]": {"Re": -0.007, "Br1": 0.016, "Br2": -0.001}}}, "ground_state": {"method": "r²SCAN+rVV10", "program": "dft", "energy_above_hull_meV_per_atom": 1, "magnetic_order": "antiferromagnetic"}, "notes_on_the_results": {"notes": ["In the calculated order, spins are opposed in all of the Re–Re pairs at 7.20 Å and in half at 7.56 Å. The real crystal's pattern can be another.", "Spin–orbit coupling is added to the collinear state by second variation. In r²SCAN the spin moments within atomic spheres are Re ±1.92, Br1 ±0.04, Br2 ±0.04 μB. Without spin–orbit coupling, and on a rough k-mesh, the gap is about 1.5 eV.", "The easiest direction comes out as [0.36 0.01 1]. Spins along [1 −0.07 0.45] cost 0.329 meV per magnetic atom more, and along [0.11 1 0.02], the hardest, 0.353. The barrier between the first two is K = 0.182 MJ/m³, to within about 0.003 from the k-points and their smearing. In our tests on insulators semilocal functionals have missed by as much as this K, so which direction is easiest is in some doubt.", "In meV per magnetic atom, the energy along [1 −0.07 0.45] less that along [0.36 0.01 1] is made of +0.332 from spin–orbit coupling in second variation and −0.003 from the dipolar fields between the atoms (without a sample's shape). Half the change in each element's spin–orbit energy is Tl +0.053, Re +0.268, I +0.003, Br −0.024. That splits what two elements cause together equally between them, and would add up to the first part if second order were exact.", "Orbital moments are means over a site's atoms, projected on orthogonalised (Löwdin) atomic orbitals, in second variation, and positive where parallel to the atom's spin.", "The dipolar part is summed over the spin density of the run without spin–orbit coupling. It leaves out each atom's field on itself, taking an atom to be all the points that lie nearest to it.", "In its projected form, r²SCAN sees the spin density only along the direction that is being tested, so a tilt of the spins away from that direction has no exchange field.", "By the DFT code's own check, second variation's spin–orbit part may be off even in sign, through terms of higher order in the coupling or too coarse a k-mesh.", "The finest k-mesh has 144 points, with a smearing of 0.05 eV. The directions are compared by their free energies at that smearing. The PAW data and the cutoff, of 462 eV, are the defaults of the DFT code."]}, "run_times": {"this_property": ["r²SCAN single point (18 atoms, 18 k-points, spin-polarised): 12 s on 8 vCPUs (Intel Xeon).", "NumPy and SciPy, dipolar sum over the spin density: 8 s on 8 vCPUs (Intel Xeon).", "r²SCAN single point with force-theorem magnetic anisotropy, continued from the converged state, 2 runs (18 atoms, 18 k-points, spin-polarised): 36 s and 2.1 min (144-point k-mesh for the non-self-consistent bands) on 8 vCPUs (Intel Xeon).", "Together these used 24 vCPU-minutes."]}}